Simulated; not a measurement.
{"formula": "FeCoAlSi", "space_group": "Pmmm", "property": "Bader charges", "method": {"name": "r²SCAN, with Bader's analysis of the density", "program": "our DFT code", "known_error": "In our tests on over 100 crystals, our DFT code's and VASP's mean charges of an element differed by 0.01 e in the median, and by about 0.3 e at most, in perchlorates, where our DFT code's match a calculation with all the electrons."}, "notes": ["A Bader charge is not an oxidation state: in a salt it's usually smaller, and in an alloy it also counts how the atoms share the space.", "Our own script averages the atoms' charges, and gives any maximum of the density on a bond between two like atoms of a non-metal or metalloid to those atoms.", "Electrons between the atoms, as in an electride, count as an atom's unless the density has a maximum there.", "The remaining notes are on the crystal's structure and ground state.", "r²SCAN puts the magnetic metals Cr, Fe and Co too low in energy beside many of their compounds, so one that has been made can seem unstable, most of all where that element is among its competing phases."], "caution": "The crystal's structure or ground state is in some doubt; see the notes after the results.", "values": {"mean_charges_e": {"Fe": -1.1, "Co": -1.25, "Al": 2.23, "Si": 0.12}, "mean_basin_volumes_Å3": {"Fe": 13.5, "Co": 13.7, "Al": 4.0, "Si": 11.4}}, "structure": {"cell": {"a": 2.809, "b": 3.881, "c": 3.913}, "sites": [["Fe", "1a", 0, 0, 0], ["Co", "1g", 0, 0.5, 0.5], ["Al", "1d", 0.5, 0, 0.5], ["Si", "1f", 0.5, 0.5, 0]], "relaxed_in": "r²SCAN", "starting_structure": "a calculated one from the Alexandria database"}, "ground_state": {"method": "r²SCAN", "program": "our DFT code", "energy_above_hull_meV_per_atom": 22, "magnetic_order": "ferromagnetic", "kind_of_order_is_decided_in_this_method": false}, "notes_on_the_results": {"notes": ["The remaining notes are on the crystal's structure and ground state.", "The magnetic order is undecided, since the lowest states are too close to rank with confidence. DFT often gives a metal weak moments that the real one lacks, so this one's may not be real."]}, "run_times": {"this_property": ["Our DFT code, r²SCAN single point with Bader charges (4 atoms, 4,896 k-points, spin-polarised): 31 s on 16 vCPUs (AMD EPYC)."]}}